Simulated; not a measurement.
{"material": "amorphous Zr₅₇Mg₄₃ oxide", "family": "amorphous high-κ oxides", "design": {"base": "Zr", "second": "Mg", "second_percent": 43, "third": null, "third_percent": 0, "fourth": null, "fourth_percent": 0, "nitrogen": 0}, "nominal_atomic_percent": {"Mg": 16.73, "O": 61.09, "Zr": 22.18}, "method": "One cell of this glass, which learned potentials quenched from the melt and DFT then relaxed. One cell's values scatter about the glass's. Springs kept the hot anions from pairing. So fast a quench leaves more disorder than a real glass has, and the composition may really crystallise or unmix. VASP then calculated the cells in r²SCAN+rVV10 at one k-point, without spin. A learned potential proposes how the ions follow a strain or a field, and directions in which it slides are pinned. That can leave one cell's modulus a fifth too high. The moduli are Voigt's averages, an upper bound. Neighbours are counted within 1.32 times the cation's usual distance to its three nearest anions, and their means are over the cations. The mean bond length averages each kind of bond's median. The formation energy is from the elements' crystals and molecules, with no correction. The electrons' responses are plain r²SCAN's. The spectrum is of independent electrons on a finer mesh, with the empty bands raised by HSE06's shift. Tauc's line is fitted where α is 30,000 to 200,000 per cm, and no gap is given where it ends well below the cells' lowest transitions. The index is at 633 nm, from ε∞ in a finite field, with that spectrum's dispersion.", "check_against_measurements": {"summary": "Against measurements on dense films and bulk glasses of oxides and oxynitrides, this method's mean error, and its root-mean-square error in a change, were: density 1% low and 5% (45 cases); Young's modulus 18% low and 21% (29 cases); index 1% high and 3% (34 cases); dielectric constant κ 3% low and 37% (76 cases); Tauc gap 13% low and 23% (31 cases, and 1 with no value). Over amorphous materials of all sorts, they were 1% high and 2% for 50 bond lengths, and 1% high and 13% for 53 coordination numbers. No formation energy or thermal conductivity was compared.", "properties": {"density": {"bar": "met", "least_change_taken_as_resolved": "12%"}, "Young's modulus": {"bar": "missed, with an error in a change of 21% (23% among films), against a bar of 11% and 64% for predicting no change", "least_change_taken_as_resolved": "26%"}, "refractive index": {"bar": "missed, with an error in a change of 4.1% among films, against a bar of 3.5% and 19% for predicting no change", "least_change_taken_as_resolved": "7%"}, "dielectric constant κ": {"bar": "missed, with an error in a change of 37% (45% among films), against a bar of 15% and 90% for predicting no change", "least_change_taken_as_resolved": "57%"}, "Tauc gap": {"bar": "missed, with an error in a change of 23%, against a bar of 9% and 39% for predicting no change", "least_change_taken_as_resolved": "26%"}, "mean bond length": {"bar": "missed, with an error in a change of 2.7% among films, against a bar of 2% and 22% for predicting no change", "least_change_taken_as_resolved": "4%"}, "mean coordination number": {"bar": "missed, with an error in a change of 13% (15% among films), against a bar of 10% and 69% for predicting no change", "least_change_taken_as_resolved": "17%"}}}, "known_limit": "In the comparison with measurements, five of nine films with much La or Zr had a calculated κ of 1.6 to 1.8 times the measured one, though two of LaLuO₃ had a third too little. So a rise in κ that comes from adding either may not be real.", "atoms_in_the_cell": {"Mg": 17, "O": 61, "Zr": 22}, "density_g_per_cm3": 4.557, "youngs_modulus_gpa": 129.743, "mean_coordination": 5.667, "mean_bond_length_angstrom": 2.093, "formation_energy_ev_per_atom": -3.375, "static_dielectric_constant": 18.099, "refractive_index": 1.993, "tauc_gap_ev": 5.381, "bulk_modulus_gpa": 105.518, "shear_modulus_gpa": 50.091, "electronic_dielectric_constant": 3.852, "hse06_gap_between_levels_at_gamma_ev": 5.341, "failures": [], "structure_from_the_learned_potential": {"cubic_cell_side_angstrom": 10.763, "positions_angstrom": {"Mg": [[10.042, 4.2, 3.278], [2.782, 9.742, 8.519], [3.536, 4.069, 3.198], [3.395, 9.386, 2.676], [2.687, 1.038, 6.561], [7.491, 1.033, 0.219], [7.842, 6.588, 3.006], [10.538, 8.78, 2.992], [0.624, 3.167, 8.186], [1.077, 4.035, 5.517], [7.262, 3.757, 5.04], [0.061, 0.042, 9.33], [4.531, 6.881, 8.773], [2.2, 6.568, 4.182], [4.81, 4.078, 0.132], [6.45, 9.088, 3.001], [8.759, 9.185, 1.021]], "O": [[6.571, 10.233, 1.379], [5.195, 4.601, 2.12], [9.514, 2.699, 8.089], [8.532, 2.332, 5.492], [2.319, 8.052, 5.702], [8.179, 5.774, 1.205], [5.773, 8.315, 9.597], [10.536, 0.063, 3.285], [6.259, 7.373, 1.848], [9.535, 10.61, 5.79], [0.239, 7.709, 7.391], [6.026, 2.102, 1.115], [8.912, 2.363, 2.345], [3.996, 0.25, 9.439], [1.118, 6.406, 10.238], [6.919, 2.285, 7.969], [4.018, 10.221, 6.924], [8.272, 8.032, 10.248], [8.325, 4.991, 6.776], [0.158, 5.547, 4.577], [3.926, 7.645, 3.673], [2.824, 7.926, 9.022], [0.751, 1.907, 9.765], [10.433, 7.881, 1.109], [0.355, 2.734, 4.177], [6.921, 10.46, 6.974], [4.936, 7.431, 6.901], [6.67, 4.42, 10.475], [4.425, 2.122, 6.83], [5.691, 4.718, 5.861], [4.685, 6.083, 10.65], [3.457, 2.125, 3.394], [3.813, 0.245, 1.372], [9.144, 10.441, 8.512], [8.215, 6.742, 4.955], [10.551, 4.245, 1.334], [2.896, 4.729, 4.985], [8.507, 8.53, 2.943], [1.263, 10.596, 7.633], [9.332, 5.334, 9.431], [1.985, 0.004, 5.001], [1.548, 9.992, 10.306], [2.625, 5.654, 2.416], [4.784, 10.171, 3.799], [8.085, 4.624, 3.442], [7.452, 10.597, 4.02], [6.311, 8.237, 4.922], [6.61, 5.978, 8.503], [3.319, 5.358, 8.021], [3.748, 8.393, 0.936], [8.447, 2.795, 10.587], [6.563, 0.026, 9.572], [1.296, 1.658, 1.536], [8.169, 7.984, 7.07], [0.502, 5.031, 7.242], [9.413, 0.267, 0.427], [6.47, 2.539, 3.63], [1.623, 8.797, 2.431], [3.404, 2.972, 10.369], [10.279, 8.242, 4.929], [1.971, 2.844, 6.797]], "Zr": [[1.586, 6.485, 8.296], [2.604, 1.328, 10.747], [9.88, 6.329, 6.155], [7.953, 4.04, 8.761], [8.258, 8.976, 5.133], [0.793, 9.385, 6.052], [5.104, 9.832, 0.066], [5.232, 1.216, 2.852], [3.86, 4.06, 6.6], [6.775, 6.537, 10.58], [1.449, 1.268, 3.501], [5.455, 0.762, 7.885], [8.565, 1.206, 7.185], [6.689, 6.449, 6.438], [1.665, 8.252, 0.462], [8.914, 1.121, 3.962], [10.049, 5.915, 0.379], [7.246, 3.676, 1.781], [4.348, 8.734, 5.479], [10.187, 2.185, 0.646], [4.335, 6.555, 1.895], [7.65, 9.126, 8.663]]}}, "structure_relaxed_by_dft": {"cubic_cell_side_angstrom": 10.736, "positions_angstrom": {"Mg": [[10.013, 4.204, 3.263], [2.785, 9.722, 8.515], [3.539, 4.078, 3.202], [3.364, 9.363, 2.688], [2.69, 1.025, 6.536], [7.49, 1.03, 0.218], [7.822, 6.568, 3.003], [10.516, 8.738, 2.981], [0.639, 3.146, 8.156], [1.047, 4.035, 5.493], [7.254, 3.755, 5.053], [0.055, 0.022, 9.349], [4.527, 6.867, 8.752], [2.159, 6.591, 4.125], [4.759, 4.098, 0.116], [6.437, 9.07, 3.003], [8.703, 9.185, 1.028]], "O": [[6.617, 10.164, 1.347], [5.186, 4.594, 2.106], [9.501, 2.693, 8.063], [8.511, 2.308, 5.47], [2.309, 8.004, 5.727], [8.14, 5.743, 1.21], [5.767, 8.304, 9.583], [10.569, 0.038, 3.249], [6.254, 7.357, 1.859], [9.552, 10.587, 5.765], [0.226, 7.706, 7.387], [6.026, 2.061, 1.137], [8.871, 2.337, 2.331], [3.998, 0.249, 9.428], [1.105, 6.373, 10.194], [6.904, 2.287, 7.928], [4.014, 10.204, 6.922], [8.262, 7.996, 10.223], [8.272, 4.96, 6.735], [0.122, 5.54, 4.561], [3.936, 7.623, 3.682], [2.817, 7.91, 9.038], [0.756, 1.899, 9.741], [10.4, 7.893, 1.076], [0.308, 2.71, 4.173], [6.93, 10.415, 6.935], [4.934, 7.45, 6.905], [6.629, 4.395, 10.436], [4.414, 2.12, 6.821], [5.648, 4.725, 5.813], [4.662, 6.088, 10.628], [3.452, 2.139, 3.421], [3.8, 0.248, 1.404], [9.145, 10.381, 8.469], [8.172, 6.725, 4.935], [10.499, 4.253, 1.314], [2.854, 4.743, 4.957], [8.488, 8.506, 2.95], [1.27, 10.575, 7.631], [9.253, 5.363, 9.391], [2.017, 10.705, 4.969], [1.569, 9.973, 10.331], [2.624, 5.637, 2.383], [4.777, 10.143, 3.8], [8.073, 4.607, 3.439], [7.451, 10.599, 3.998], [6.293, 8.234, 4.919], [6.566, 5.966, 8.473], [3.325, 5.349, 7.983], [3.751, 8.398, 0.949], [8.42, 2.785, 10.544], [6.57, 0.032, 9.536], [1.304, 1.702, 1.548], [8.177, 7.934, 7.053], [0.488, 5.019, 7.232], [9.409, 0.273, 0.411], [6.402, 2.586, 3.659], [1.639, 8.585, 2.487], [3.404, 2.955, 10.285], [10.247, 8.212, 4.927], [1.954, 2.825, 6.74]], "Zr": [[1.598, 6.482, 8.246], [2.595, 1.319, 10.733], [9.825, 6.322, 6.156], [7.916, 4.017, 8.727], [8.228, 8.957, 5.127], [0.777, 9.366, 6.05], [5.106, 9.819, 0.077], [5.233, 1.221, 2.885], [3.834, 4.05, 6.558], [6.755, 6.509, 10.54], [1.474, 1.288, 3.506], [5.451, 0.755, 7.856], [8.562, 1.195, 7.162], [6.648, 6.437, 6.407], [1.68, 8.188, 0.455], [8.958, 1.113, 3.945], [10.0, 5.94, 0.354], [7.206, 3.677, 1.789], [4.318, 8.719, 5.467], [10.167, 2.21, 0.637], [4.338, 6.556, 1.904], [7.638, 9.087, 8.635]]}}, "run_times": ["melt and quench on the learned potential PET-MAD-S 1.6 (with VASP's single points, to correct its pressure), 6 runs (98 to 100 atoms): 8,895 to 13,829 s each on 4 vCPUs (AMD EPYC).", "r²SCAN+rVV10 relaxation in VASP, 6 runs (98 to 100 atoms): 298 to 474 s each on 16 vCPUs (AMD EPYC, Intel Xeon).", "r²SCAN response to a field in VASP, 4 runs (98 to 100 atoms): 717 to 1,992 s each on 16 vCPUs (AMD EPYC, Intel Xeon).", "r²SCAN+rVV10 force constants in VASP, 4 runs (98 to 100 atoms): 349 to 660 s each on 16 vCPUs (AMD EPYC, Intel Xeon).", "r²SCAN+rVV10 elastic constants in VASP, 6 runs (98 to 100 atoms): 895 to 1,133 s each on 16 vCPUs (AMD EPYC).", "HSE06 levels in VASP, 4 runs (98 to 100 atoms): 151 to 298 s each on 16 vCPUs (AMD EPYC, Intel Xeon).", "r²SCAN optical spectrum in VASP, 4 runs (98 to 100 atoms): 673 to 808 s each on 16 vCPUs (AMD EPYC)."]}